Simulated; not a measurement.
{"formula": "K3Ag2Cl6", "space_group": "I4/mmm", "property": "optical response and colour of a metal", "method": {"name": "r²SCAN+rVV10", "program": "dft", "known_error": "In our tests on 21 metals, its reflectance near 633 nm missed the measured one by 4 percentage points in the median, but by 19 to 28 in copper, TiN and AuAl₂, and in an earlier test by 38 in VN."}, "notes": ["The spectrum is that of independent particles, without local fields or spin–orbit coupling. The free electrons' damping isn't calculated, but taken as 0.1 eV. The transitions between bands are smeared by 0.1 eV, and their lifetimes, which would smooth peaks and dips, are left out.", "A reflectance is a flat surface's at normal incidence, and the colour is that of its mirror reflection in daylight. They and ε are means over polarisations. The film is free-standing and has that mean ε, and the sunlight is AM1.5G. The sphere is far smaller than the wavelength, and a value for a range is a mean over photon energy. The dip is the lowest clear local minimum from 390 to 750 nm, and its place is only rough.", "The lowest plasmon is taken as the first energy at which ε₁ rises through zero with an ε₂ under 2, or under 5 if that zero is sharp. The strongest peak of energy loss can lie far higher."], "caution": "The crystal's structure or ground state is in some doubt; see the notes after the results.", "structure": {"cell": {"a": 4.949, "c": 24.847}, "sites": [["K", "2a", 0, 0, 0], ["K", "4e", 0, 0, 0.1797], ["Ag", "4e", 0, 0, 0.4075], ["Cl", "4e", 0, 0, 0.3016], ["Cl", "8g", 0, 0.5, 0.079]], "relaxed_in": "r²SCAN+rVV10", "starting_structure": "a calculated one from the Alexandria database"}, "values": {"unscreened_plasma_energy_of_free_electrons_eV": 2.2, "least_unscreened_plasma_energy_over_polarisations_eV": 0.02, "polarisation_of_plasmon_and_onset": "across c", "lowest_plasmon_eV": 1.49, "interband_onset_eV": 0.56, "width_of_clear_window_above_plasmon_eV": 0.58, "reflectance_percent": {"450 nm": 3, "550 nm": 7, "633 nm": 5, "650 nm": 4}, "permittivity_at_633_nm": {"ε1": 2.1, "ε2": 0.58}, "dip_in_reflectance": {"wavelength_nm": 440, "reflectance_percent": 3}, "interband_ε2": {"0.5 eV": 0.29, "0.75 eV": 1.5, "1 eV": 0.51, "1.25 eV": 0.4, "1.5 eV": 0.24, "2 eV": 0.56, "3 eV": 0.01, "5 eV": 1.2}, "colour_CIELAB": {"L*": 31, "a*": -10, "b*": 12, "C*": 15}, "sunlight_absorbed_by_an_opaque_piece_percent": 79, "daylight_through_a_10_nm_film_percent": 91, "width_of_hyperbolic_range_eV": 1.09, "absorption_of_a_small_sphere_in_water_um2_per_um3": {"400 to 700 nm": 5.0, "700 to 1350 nm": 18}, "mean_interband_ε2_from_800_to_2500_nm": 0.68}, "ground_state": {"method": "r²SCAN+rVV10", "program": "dft", "energy_above_hull_meV_per_atom": 21, "magnetic_order": "none"}, "notes_on_the_results": {"notes": ["The free electrons' plasma energy is 2.20 eV (2.7 across c and 0.0 along c). The plasmon is given for light polarised across c, where the crystal conducts best. With the transitions between bands, the lowest plasmon lies at 1.49 eV, where that polarisation's ε₁ rises through zero and ε₂, with the free electrons' part, is 0.52. By axis, the lowest plasmons are: 1.49 eV across c and none under 8 eV along c.", "Up to 8 eV, the mean ε₂ of the transitions between bands has 5 peaks, of which the lowest in energy and the most prominent are 1.6 at 0.7 eV, 0.97 at 2.3 eV, 1.5 at 4.9 eV and 1.7 at 5.8 eV. For light polarised across c, the ε₂ of the transitions between bands first reaches 1 at 0.56 eV. It stays under 1 from the plasmon up to 2.07 eV, which is a clear window of 0.58 eV.", "At 633 nm, depending on the polarisation, it reflects 4% across c and 7% along c, a contrast of 3 points.", "Between 0.5 and 5 eV, a small sphere of it in water absorbs with its most prominent peak at 1.07 eV, where its cross-section for each volume is 61 μm² per μm³ and ε is −3.3 + 1.2i for the polarisation that absorbs most. The sphere's plasmon needs ε₁ near −3.5 and a small ε₂.", "From 0.3 eV, the lowest energy that is looked at, to 1.39 eV the crystal is hyperbolic: ε₁ is negative for one polarisation and positive for another, and in both larger in size than ε₂. The loss matters least at 0.48 eV, where ε is −25 + 6.5i across c and 2.9 + 0.00i along c. Its upper end is set by the negative ε₁, and just beyond it ε is −0.58 + 0.62i across c.", "The remaining notes are on the crystal's structure and ground state.", "By the formula's charges, there are holes on its Ag or its anions, which r²SCAN+rVV10 may spread too far. So the real crystal may have moments or a gap, as most other salts with such holes do in our calculations."]}, "run_times": {"this_property": ["r²SCAN+rVV10 single point with independent-particle optics (11 atoms, 243 k-points, 137 bands, k·p interpolation between the k-points): 66 s on 4 vCPUs (Intel Xeon)."]}}